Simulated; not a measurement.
{"formula": "K2NaGdF6", "space_group": "Fm-3m", "property": "refractive index and optical absorption", "method": {"name": "r²SCAN by independent particles, moved to HSE06's gap, without excitons, local fields, phonons or spin–orbit coupling", "program": "dft", "known_error": "We have no test on magnets, and in our tests on 54 other crystals with direct gaps over 1.2 eV, it missed the refractive index measured below the gap by 3% on average."}, "notes": ["In a magnet one shift for all transitions is crude, and those within an ion's own shell, which colour many such crystals, are missing. r²SCAN misplaces the f levels of Gd, so the transitions from or to them are unreliable.", "The onsets rest on HSE06's gap, which is too narrow in such halides, and leave out excitons, which lower a real edge and so take back part of that error. In our tests on five, that gap lay from 1.5 eV under the measured edge of absorption to 0.3 above it.", "The remaining notes are on the crystal's structure and ground state.", "The gap of a halide in r²SCAN is typically 25 to 35% too narrow, by our tests.", "r²SCAN can choose the wrong magnetic order, or give one to a crystal that really has none."], "caution": "The crystal's structure or ground state is in some doubt; see the notes after the results.", "values": {"refractive_index_at_long_wavelengths": 1.41, "electronic_permittivity": 1.98, "refractive_index_at_589_nm": 1.41, "abbe_number": 99, "onset_of_direct_absorption_at_1_per_μm_eV": 8.36, "onset_above_band_gap_eV": 0.31, "onset_of_direct_absorption_at_10_per_μm_eV": 9.51, "direct_absorption_at_589_nm_per_μm": 0, "efficiency_of_an_ideal_solar_cell_0.5_μm_thick_by_direct_absorption_percent": 0.0}, "structure": {"cell": {"a": 8.814}, "sites": [["K", "8c", 0.25, 0.25, 0.25], ["Na", "4a", 0, 0, 0], ["Gd", "4b", 0.5, 0.5, 0.5], ["F", "24e", 0.2511, 0, 0]], "relaxed_in": "r²SCAN", "starting_structure": "a calculated one from the Alexandria database"}, "ground_state": {"method": "r²SCAN", "program": "dft", "energy_above_hull_meV_per_atom": 71, "magnetic_order": "ferromagnetic", "kind_of_order_is_decided_in_this_method": false}, "notes_on_the_results": {"notes": ["Every transition is moved up by 1.89 eV, which makes the least direct gap 8.05 eV, as in HSE06. That is also its band gap.", "The transition across r²SCAN's least direct gap, at Γ, is allowed: its Kane energy 2|p|²/m is 1.14 eV, as a mean over polarisations. That is summed over the 3 transitions within about 0.03 eV of the lowest.", "Direct absorption that is under 1 per μm, but can still matter in a thick piece, begins at the least direct gap of 8.05 eV.", "Up to 15 eV, the mean ε₂, smoothed by 0.1 eV, has 5 peaks, of which the lowest in energy and the most prominent are 1.8 at 10.4 eV, 1.9 at 11.6 eV, 2.3 at 12.9 eV and 2.1 at 14.3 eV.", "The remaining notes are on the crystal's structure and ground state.", "The magnetic order is undecided, since the lowest states are too close to rank with confidence.", "The gap depends on the order: in r²SCAN and on the same k-points, another state, with opposed spins and no net moment, has a gap that is 0.07 eV wider."]}, "run_times": {"this_property": ["HSE06 single point with band energies (10 atoms, 3×3×3 k-mesh, bands at 3 k-points, spin-polarised): 17 s on 16 vCPUs (Intel Xeon).", "r²SCAN single point with independent-particle optics (10 atoms, 6×6×6 k-mesh, 97 bands, k·p interpolation between the k-points, spin-polarised): 65 s on 4 vCPUs (Intel Xeon).", "r²SCAN single point with independent-particle optics (10 atoms, 6×6×6 k-mesh, 1 k-point for the optics, 36 empty bands, spin-polarised): 36 s on 4 vCPUs (Intel Xeon).", "Together these used 11 vCPU-minutes."]}}